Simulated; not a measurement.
{"formula": "CaMnMo2O8", "space_group": "I-4m2", "property": "refractive index and optical absorption", "method": {"name": "r²SCAN+U by independent particles, moved to HSE06's gap, without excitons, local fields, phonons or spin–orbit coupling", "program": "dft", "known_error": "We have no test on magnets, and in our tests on 54 other crystals with direct gaps over 1.2 eV, it missed the refractive index measured below the gap by 3% on average."}, "notes": ["In a magnet one shift for all transitions is crude, and those within an ion's own shell, which colour many such crystals, are missing.", "The onsets share the error of HSE06's gap. In our tests on 44 magnetic insulators of 3d metals, HSE06 missed the measured gap, mostly an edge of absorption, by 0.7 eV on average, and was usually too wide.", "The remaining notes are on the crystal's structure and ground state.", "In our tests on oxides of divalent Mn or Ni, the gap in r²SCAN with a U was mostly too narrow, by up to 1.8 eV.", "r²SCAN+U can choose the wrong magnetic order, or give one to a crystal that really has none."], "structure": {"cell": {"a": 7.15, "c": 6.593}, "sites": [["Ca", "2a", 0, 0, 0], ["Mn", "2c", 0, 0.5, 0.25], ["Mo", "2b", 0, 0, 0.5], ["Mo", "2d", 0, 0.5, 0.75], ["O", "8i", 0.1978, 0, 0.6625], ["O", "8i", 0.3074, 0, 0.0839]], "relaxed_in": "r²SCAN+U (U = 1.7 eV on Mn and 2.7 eV on Mo)", "starting_structure": "a calculated one from the Alexandria database"}, "values": {"refractive_index_at_long_wavelengths": 2.0, "electronic_permittivity": 4.0, "refractive_index_at_589_nm": 2.05, "refractive_index_at_589_nm_by_polarisation": {"across c": 2.02, "along c": 2.11}, "birefringence_at_long_wavelengths": 0.088, "birefringence_at_589_nm": 0.095, "abbe_number": 29, "onset_of_direct_absorption_at_1_per_μm_eV": 4.98, "onset_above_band_gap_eV": 0.4, "onset_of_direct_absorption_at_10_per_μm_eV": 5.37, "direct_absorption_at_589_nm_per_μm": 0, "efficiency_of_an_ideal_solar_cell_0.5_μm_thick_by_direct_absorption_percent": 0.0}, "ground_state": {"method": "r²SCAN+U", "program": "dft", "energy_above_hull_meV_per_atom": 82, "magnetic_order": "antiferromagnetic"}, "notes_on_the_results": {"notes": ["Every transition is moved up by 0.96 eV, which makes the least direct gap 4.58 eV, as in HSE06. That is also its band gap.", "The transition across r²SCAN+U's least direct gap is forbidden or nearly so: its Kane energy 2|p|²/m is under 0.01 eV. The first transition at that point whose mean Kane energy is 1 eV or more lies 1.03 eV higher.", "Direct absorption that is under 1 per μm, but can still matter in a thick piece, begins at the least direct gap of 4.58 eV.", "The polarisations' onsets lie close together: their spread, from where one reaches 1 per μm to where all do, is 0.06 eV.", "Up to 12 eV, the mean ε₂, smoothed by 0.1 eV, has peaks of 7.1 at 6.2 eV and 5.4 at 9.6 eV."]}, "run_times": {"this_property": ["HSE06 single point with band energies (24 atoms, 3×3×3 k-mesh, bands at 5 k-points, spin-polarised): 59 s on 16 vCPUs (AMD EPYC).", "r²SCAN+U single point with independent-particle optics (24 atoms, 108 k-points, 214 bands, k·p interpolation between the k-points, spin-polarised): 87 s on 16 vCPUs (AMD EPYC).", "r²SCAN+U single point with independent-particle optics (24 atoms, 108 k-points, 1 k-point for the optics, 82 empty bands, spin-polarised): 30 s on 16 vCPUs (AMD EPYC).", "Together these used 47 vCPU-minutes."]}}